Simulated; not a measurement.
{"formula": "LiTaO2", "space_group": "P6_3/mmc", "property": "lattice thermal conductivity", "of": {"temperature_K": 300}, "method": {"name": "the phonons' Boltzmann equation with three-phonon, four-phonon and isotope scattering, and wave-like tunnelling between branches, on forces from r²SCAN", "program": "The DFT code, phono3py 4.13 and FourPhonon 1.3, with our own scripts for the force constants", "known_error": "In our test of r²SCAN near 300 K on 44 crystals that are bonded in three dimensions, it lay typically 13% above single crystals' measured values and 50% above polycrystals', and one in ten was off by a factor of 2."}, "notes": ["The crystal is taken as perfectly ordered, and any mixing of its elements on one kind of site, as in a solid solution, would usually lower the conductivity, and greatly if their masses differ widely.", "The conductivity is a mean over directions, for the perfect lattice as it is at 0 K, whether or not that survives to this temperature.", "The force constants were fitted to the forces in 78 randomly displaced supercells, with Born charges found by perturbation theory with r²SCAN.", "The strongest bonds set the cubic forces' share, which says little of a loosely held atom.", "The carriers' medians are weighted by the heat that each mode carries, and that of the free path needn't be the product of the other two. These medians follow whichever modes still carry the heat, so more scattering can raise them.", "The carriers' speed along a direction is only its part that way, and the figures that name no direction are of the mean.", "Branches are counted from the lowest at each wavevector.", "The phonons' mesh has 1,445 wavevectors, and a listed mode's share of the heat is that of all its equivalent wavevectors together. The modes nearest Γ also stand for the longer waves that the mesh misses, so their shares, and those of the lowest frequencies, depend on the mesh.", "The grains' walls are taken to scatter every phonon. The values by axis within one grain have the bulk crystal's tunnelling.", "Wavevectors q are in the reciprocal axes of the conventional cell.", "The values leave out spin–orbit coupling.", "The remaining notes are on the crystal's structure and ground state.", "The gap in r²SCAN is typically 20 to 30% too narrow, by our tests.", "With spin–orbit coupling a gap in r²SCAN is usually too narrow, so it needn't be nearer the real one than the gap without."], "caution": "Some of these results are doubtful; see the notes after them.", "structure": {"cell": {"a": 2.891, "c": 10.48}, "sites": [["Li", "2a", 0, 0, 0], ["Ta", "2c", "1/3", "2/3", 0.25], ["O", "4f", "1/3", "2/3", 0.6227]], "relaxed_in": "r²SCAN", "starting_structure": "a calculated one from the Alexandria database"}, "values": {"conductivity_W_per_m_K": 27, "conductivity_by_axis_W_per_m_K": {"a": 36, "b": 36, "c": 8.2}, "isotopically_pure_conductivity_W_per_m_K": 27, "conductivity_in_100_nm_grains_W_per_m_K": 18, "conductivity_by_axis_within_one_100_nm_grain_W_per_m_K": {"a": 25, "b": 25, "c": 2.9}, "frequency_below_which_heat_is_carried_in_100_nm_grains_cm-1": {"50%": 166, "90%": 239}, "percent_of_heat_by_the_lowest_three_branches_in_100_nm_grains": 41, "lattice_thermal_diffusivity_mm2_per_s": 8.1, "isochoric_heat_capacity_MJ_per_m3_K": 3.3, "heat_carriers": {"median_free_path_nm": 41, "median_speed_km_per_s": 3.6, "median_lifetime_ps": 12, "percent_of_heat_capacity_that_carries_half_the_heat": 3.5}, "heat_carriers_along_the_best_direction": {"median_speed_km_per_s": 3.0, "median_lifetime_ps": 11, "percent_of_heat_capacity_that_carries_half_the_heat": 2.6}, "heat_carriers_along_the_worst_direction": {"median_speed_km_per_s": 3.4, "median_lifetime_ps": 49, "percent_of_heat_capacity_that_carries_half_the_heat": 0.06}, "frequency_below_which_heat_is_carried_cm-1": {"50%": 155, "90%": 227}, "percent_of_heat_by_frequency_cm-1": {"0 to 50": 10, "50 to 100": 18, "100 to 150": 20, "150 to 200": 28, "200 to 250": 18, "250 to 300": 2, "over 300": 4}, "percent_of_heat_by_branch": {"1": 8, "2": 12, "3": 26, "4": 15, "5": 17, "6": 17, "7 to 24": 5}, "modes_that_carry_the_most_heat": [{"branch": 3, "at": "q = (0, 0, 1/5)", "equivalent_wavevectors": 2, "frequency_cm-1": 33, "speed_km_per_s": 5.0, "lifetime_ps": 330, "percent_of_heat": 3.8}, {"branch": 3, "at": "q = (1/17, 0, 0)", "equivalent_wavevectors": 6, "frequency_cm-1": 55, "speed_km_per_s": 6.9, "lifetime_ps": 46, "percent_of_heat": 3.6}, {"branch": 1, "at": "q = (1/17, 0, 1/5)", "equivalent_wavevectors": 12, "frequency_cm-1": 36, "speed_km_per_s": 3.8, "lifetime_ps": 51, "percent_of_heat": 1.9}, {"branch": 3, "at": "q = (1/17, 0, 1/5)", "equivalent_wavevectors": 12, "frequency_cm-1": 59, "speed_km_per_s": 6.4, "lifetime_ps": 18, "percent_of_heat": 1.9}, {"branch": 2, "at": "q = (1/17, 0, 0)", "equivalent_wavevectors": 6, "frequency_cm-1": 34, "speed_km_per_s": 4.3, "lifetime_ps": 59, "percent_of_heat": 1.8}, {"branch": 5, "at": "q = (2/17, 1/17, 1/5)", "equivalent_wavevectors": 24, "frequency_cm-1": 140, "speed_km_per_s": 5.7, "lifetime_ps": 12, "percent_of_heat": 1.6}, {"branch": 2, "at": "q = (1/17, 0, 1/5)", "equivalent_wavevectors": 12, "frequency_cm-1": 38, "speed_km_per_s": 4.0, "lifetime_ps": 33, "percent_of_heat": 1.4}, {"branch": 3, "at": "q = (1/17, 0, 2/5)", "equivalent_wavevectors": 12, "frequency_cm-1": 55, "speed_km_per_s": 3.9, "lifetime_ps": 46, "percent_of_heat": 1.4}], "heat_capacity_weighted_anharmonic_linewidth_percent_of_frequency": 1.6, "cubic_forces_at_classical_thermal_displacements_percent_of_harmonic": 12, "four_phonon_percent_of_heat_carrying_phonons_scattering": 8, "tunnelling_percent_of_conductivity": 0}, "ground_state": {"method": "r²SCAN", "program": "dft", "energy_above_hull_meV_per_atom": 0, "magnetic_order": "none"}, "notes_on_the_results": {"notes": ["The conductivity would be 10% higher without four-phonon scattering, and 4% lower in the relaxation-time approximation.", "Our own correction for the longest sound waves, which phono3py's mesh samples poorly, gives 6% of the conductivity.", "By the fitted force constants, the lowest optical mode at Γ is 54 cm⁻¹, moving the atoms mostly perpendicular to c, with 87% of its kinetic energy on Ta and 13% on O; and the lowest mode of the waves that double the cell, at A, is 38 cm⁻¹, moving the atoms mostly perpendicular to c, with 85% of its kinetic energy on Ta and 14% on O. Under 40 cm⁻¹ the fit can be off by tens of cm⁻¹, and can hide a weak instability.", "A separate calculation of its harmonic spectrum, by frozen waves, found no imaginary mode at its own wavevectors."]}, "run_times": {"this_property": ["Drawing of randomly displaced supercells: 1 s on 4 vCPUs (AMD EPYC).", "r²SCAN single point, 80 runs: from 6 s (24 atoms, 18 k-points) to 27 s (40 atoms, 12 k-points) on 4 vCPUs, summing to 19 min.", "r²SCAN single point, 2 runs (40 atoms, 24 k-points): 9 to 12 s each on 16 vCPUs (AMD EPYC).", "r²SCAN DFPT permittivity and Born charges with their ground state (8 atoms, 243 k-points, further k-points of its own for the field's response): 13 s on 4 vCPUs (AMD EPYC).", "phono3py and FourPhonon, phonon Boltzmann transport with three-phonon scattering and randomly sampled four-phonon processes, after a fit of force constants to given forces (8 atoms, 1,445 three-phonon q-points): 3.8 min on 16 vCPUs (AMD EPYC).", "Together these used 2.4 vCPU-hours."]}}